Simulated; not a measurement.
{"formula": "RhAuZn2", "space_group": "P4/mmm", "property": "phonon-limited electrical resistivity", "method": {"name": "Harmonic phonons and their coupling to the electrons by linear response in PBEsol, with spin–orbit coupling, and then the Boltzmann equation, whose result our own script scales to the converged plasma energy", "program": "dft", "known_error": "In our tests on 16 heavy metals it gave 0.6 to 1.3 times the measured resistivities, and typically 0.85 times."}, "notes": ["The mesh of phonons stands for a supercell 12 Å wide. The electrons' smearing of 0.4 eV, with which the phonons were calculated, can hide a weak charge-density wave. For the sums over the Fermi surface, the phonons and their coupling were interpolated onto a much denser mesh.", "The resistivity that is given without an axis is the inverse of the conductivity's mean over directions, the mean free path is a mean too, and the plasma energy a root mean square.", "In our tests on 19 superconductors, which were without spin–orbit coupling, λ in PBEsol missed the value inferred from experiment by a factor of 1.4 on average.", "It's in PBEsol since we don't run r²SCAN's linear response with spin–orbit coupling."], "caution": "Some of these results are doubtful; see the notes after them.", "values": {"resistivity_300K_microohm_cm": 8.0, "resistivity_by_axis_300K_microohm_cm": {"a": 8.8, "c": 6.8}, "resistivity_rise_300K_percent_per_K": 0.35, "resistivity_77K_microohm_cm": 1.5, "resistivity_of_8nm_wire_along_best_of_three_axes_300K_microohm_cm": 23, "current_weighted_mean_free_path_300K_nm": 28, "drude_lifetime_300K_fs": 30, "electronic_thermal_conductivity_by_wiedemann_franz_300K_W_per_m_K": 92, "plasma_energy_eV": 4.5, "plasma_energy_by_axis_eV": {"a": 4.1, "c": 5.3}, "root_mean_square_fermi_speed_1e6_m_per_s": 0.77, "states_of_both_spins_at_fermi_level_per_eV_per_atom": 0.19, "electron_phonon_coupling_lambda": 0.15, "transport_electron_phonon_coupling": 0.15, "phonon_energy_below_which_half_of_the_transport_coupling_lies_meV": 12, "phonon_energy_below_which_half_of_the_resistivity_at_77K_lies_meV": 12}, "structure": {"cell": {"a": 4.056, "c": 3.478}, "sites": [["Rh", "1a", 0, 0, 0], ["Au", "1c", 0.5, 0.5, 0], ["Zn", "2e", 0, 0.5, 0.5]], "relaxed_in": "r²SCAN", "starting_structure": "a calculated one from the Open Quantum Materials Database"}, "ground_state": {"method": "r²SCAN", "program": "dft", "energy_above_hull_meV_per_atom": 0, "magnetic_order": "none"}, "notes_on_the_results": {"notes": ["The values aren't for the structure given, but for the one to which it relaxes again in PBEsol without spin–orbit coupling, where its volume is 1.5% smaller.", "In μΩ cm, the resistivity is 1207 times the transport coupling, λ_tr, over the square of the plasma energy in eV, times 0.97 for how fully 300 K excites the phonons, and times 0.91 for the rest: the current favours the states that scatter least, and the bands change within kT of the Fermi level. The rise with temperature and the value at 77 K are by Ziman's formula, which at 77 K lay 10 to 80% above the full Boltzmann equation in our tests.", "The wire is a square one along c, the best of three directions at right angles, whose walls scatter every electron diffusely. Wires in other directions may differ: in our two tests on cubic metals, they gave up to 7% more in NiAl, and about twice as much in ReO₃.", "The mean free path isn't scaled to the converged plasma energy, and its convergence with the mesh for the Fermi surface wasn't checked. With an eighth of the points on the mesh for the Fermi surface, the resistivity comes out 3% lower, and changes by up to 3% along single directions, and the wire's differs by 1%. The full mesh's density of states is within 3% of the converged one. The phonons' own mesh wasn't refined. At q = (0.5, 0, 0), q = (0.5, 0, 0.5), q = (0.5, 0.5, 0) and q = (0.5, 0.5, 0.5) in the reciprocal axes of the cell that is given, where a distortion would double the primitive cell, the phonons are merely interpolated, so an instability there could be missed."]}, "run_times": {"this_property": ["PBEsol single point (4 atoms, 144 k-points): 5 s on 4 vCPUs (Intel Xeon).", "PBEsol relaxation, 2 runs (4 atoms): 12 s (686 k-points, 5 steps) and 28 s (3,718 k-points, 4 steps) on 4 vCPUs (Intel Xeon).", "PBEsol+SOC DFPT electron–phonon coupling with its ground state, Boltzmann resistivity and Eliashberg equations (4 atoms, 972 k-points, 36-point q-mesh, 18,432-point fine k- and q-mesh): 15 min on 60 vCPUs (Intel Xeon).", "Together these used 15 vCPU-hours."]}}